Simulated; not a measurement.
{"formula": "SrMg2N2", "space_group": "P-3m1", "property": "refractive index and optical absorption", "method": {"name": "r²SCAN by independent particles, moved to HSE06's gap, without excitons, local fields, phonons or spin–orbit coupling", "program": "dft", "known_error": "In our tests on 54 crystals with direct gaps over 1.2 eV, it missed the refractive index measured below the gap by 3% on average, while Abbe numbers were about a quarter too high, and absorption near the edge was often only half the measured."}, "notes": ["The onsets share the error of HSE06's gap. In our tests on 150 semiconductors to which it gave 1 to 4 eV, HSE06 missed the measured gap by 0.3 eV on average, and was up to about 1 eV too narrow in ionic ones.", "The remaining notes are on the crystal's structure and ground state.", "The gap in r²SCAN is typically 20 to 30% too narrow, by our tests."], "values": {"refractive_index_at_long_wavelengths": 2.24, "electronic_permittivity": 5.02, "refractive_index_at_589_nm": 2.37, "refractive_index_at_589_nm_by_polarisation": {"across c": 2.34, "along c": 2.43}, "birefringence_at_long_wavelengths": 0.075, "birefringence_at_589_nm": 0.089, "abbe_number": 11, "onset_of_direct_absorption_at_1_per_μm_eV": 2.94, "onset_above_band_gap_eV": 0.02, "onset_of_direct_absorption_at_10_per_μm_eV": 3.55, "direct_absorption_at_589_nm_per_μm": 0, "efficiency_of_an_ideal_solar_cell_0.5_μm_thick_by_direct_absorption_percent": 5.3}, "structure": {"cell": {"a": 3.611, "c": 6.346}, "sites": [["Sr", "1a", 0, 0, 0], ["Mg", "2d", "1/3", "2/3", 0.3694], ["N", "2d", "1/3", "2/3", 0.7195]], "relaxed_in": "r²SCAN", "starting_structure": "a calculated one from the Materials Project"}, "ground_state": {"method": "r²SCAN", "program": "dft", "energy_above_hull_meV_per_atom": 0, "magnetic_order": "none"}, "notes_on_the_results": {"notes": ["Every transition is moved up by 0.49 eV, which makes the least direct gap 2.91 eV, as in HSE06. That is also its band gap.", "The transition across r²SCAN's least direct gap, at Γ, is allowed: its Kane energy 2|p|²/m is 8.6 eV, as a mean over polarisations (7.1 across c and 12 along c). That is summed over the 3 transitions within about 0.03 eV of the lowest.", "The polarisations' onsets lie close together: their spread, from where one reaches 1 per μm to where all do, is 0.03 eV.", "Up to 10 eV, the mean ε₂, smoothed, has peaks of 6.4 at 6.5 eV and 5.5 at 9.1 eV.", "Sunlight (AM1.5G) offers 2.4 mA/cm² above the band gap of 2.91 eV, of which a film 500 nm thick on a mirror, with no reflection at its front, absorbs 2.2. With only the radiative loss of a perfect absorber with that gap, a film's efficiency would be 5.3%."]}, "run_times": {"this_property": ["HSE06 single point with band energies (5 atoms, 196 k-points, bands at 3 k-points): 11 s on 16 vCPUs (Intel Xeon).", "r²SCAN single point with independent-particle optics, 2 runs (5 atoms, 288 k-points): 6 s (1 k-point for the optics, 13 empty bands) and 65 s (22 empty bands) on 4 vCPUs (Intel Xeon).", "Together these used 7.7 vCPU-minutes."]}}